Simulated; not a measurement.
{"formula": "Rb3U2PuTe6", "space_group": "C2/m", "property": "band gap", "method": {"name": "HSE06, without phonons or spin–orbit coupling", "program": "dft", "known_error": "We have no test on such magnets, and in our tests on four magnetic dioxides of actinides HSE06 missed the measured gap by 0.3 eV on average."}, "notes": ["Whether the gap is direct is judged in the zone of the magnetic cell, which is 4 times as large as the crystal's primitive cell and folds its bands.", "HSE06 with spin–orbit coupling isn't set up here for magnets.", "The remaining notes are on the crystal's structure and ground state.", "A partly filled 5f shell has several states in r²SCAN, and a calculation can end in one that is up to 0.1 eV per atom above the lowest, with another gap and another ranking of the magnetic orders.", "The ground state's moments on uranium and plutonium are the spins alone, without the orbital moments that spin–orbit coupling brings. The real moments on uranium and plutonium, and their order, may be quite different, or they may vanish.", "Spin–orbit coupling, which is left out, splits the 5f bands of uranium and plutonium, and may change the band gap markedly.", "r²SCAN+rVV10 can choose the wrong magnetic order, or give one to a crystal that really has none."], "values": {"band_gap_eV": 1.35, "gap_type": "indirect", "least_direct_gap_eV": 1.41, "band_gap_with_spin_orbit_eV": null}, "structure": {"cell": {"a": 8.012, "b": 13.758, "c": 8.839, "beta": 107.32}, "sites": [["Rb", "2a", 0, 0, 0], ["Rb", "4g", 0, 0.334, 0], ["U", "4h", 0, 0.167, 0.5], ["Pu", "2d", 0, 0.5, 0.5], ["Te", "4i", 0.2337, 0, 0.706], ["Te", "8j", 0.2361, 0.3335, 0.7069]], "relaxed_in": "r²SCAN+rVV10", "starting_structure": "a calculated one from the Alexandria database"}, "ground_state": {"method": "r²SCAN+rVV10", "program": "dft", "energy_above_hull_meV_per_atom": 0, "band_gap_eV": 0.27, "magnetic_order": "antiferromagnetic"}, "notes_on_the_results": {"notes": ["Spin–orbit coupling, which is left out, splits the 5f bands of uranium and plutonium, and may change this gap markedly."]}, "run_times": {"this_property": ["HSE06 single point with band energies, with its SCF unconverged, 2 runs (48 atoms, 3 k-points, bands at 3 k-points, spin-polarised): 13 to 21 min each on 32 vCPUs (Intel Xeon).", "PBEsol+U single point (48 atoms, 3 k-points, spin-polarised): 21 min on 16 vCPUs (Intel Xeon).", "PBEsol+U search for the lowest filling of the orbitals, with its SCF unconverged (48 atoms, 3 k-points, spin-polarised, light settings): 14 min on 4 vCPUs (Intel Xeon).", "HSE06 single point with band energies (48 atoms, 3 k-points, bands at 3 k-points, spin-polarised): 7.3 h on 32 vCPUs (Intel Xeon).", "Together these used 257 vCPU-hours."]}}